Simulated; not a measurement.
{"material": "amorphous In₉₂W₈ oxide", "family": "amorphous oxide semiconductors", "design": {"base": "In", "second": "W", "second_percent": 8, "third": null, "third_percent": 0, "fourth": null, "fourth_percent": 0}, "nominal_atomic_percent": {"In": 35.11, "O": 61.83, "W": 3.05}, "method": "One cell of this glass, which learned potentials quenched from the melt and DFT then relaxed. One cell's values scatter about the glass's. Springs kept the hot anions from pairing. So fast a quench leaves more disorder than a real glass has, and the composition may really crystallise or unmix. VASP then calculated the cells in r²SCAN+rVV10 at one k-point, without spin. A cell counts as relaxed if no force is over 0.15 eV/Å. A learned potential proposes how the ions follow a strain or a field, and directions in which it slides are pinned. That can leave one cell's modulus a fifth too high. The moduli are Voigt's averages, an upper bound. Neighbours are counted within 1.32 times the cation's usual distance to its three nearest anions, and their means are over the cations. The mean bond length averages each kind of bond's median. The formation energy is from the elements' crystals and molecules, whose runs had their own cutoff and k-meshes, with no correction. The electrons' responses are plain r²SCAN's. ε∞ is from our DFT code, by perturbation theory on a 3×3×3 mesh, with the cells as VASP had relaxed them. The ions' part of κ is VASP's, with Born charges from a finite field at one k-point. The spectrum is VASP's, of independent electrons on a 3×3×3 mesh, with the empty bands raised by HSE06's shift. Tauc's line is fitted where α is 30,000 to 200,000 per cm, and no gap is given where it ends well below the cells' lowest transitions. The index is at 633 nm, from our DFT code's ε∞, with that spectrum's dispersion.", "check_against_measurements": {"summary": "Against measurements on dense films and bulk glasses of oxides and oxynitrides, this method's mean error, and its root-mean-square error in a change, were: density 1% low and 5% (45 cases); Young's modulus 18% low and 21% (29 cases); index 1% high and 3% (34 cases); dielectric constant κ 3% low and 37% (76 cases); Tauc gap 13% low and 23% (31 cases, and 1 with no value). Over amorphous materials of all sorts, they were 1% high and 2% for 50 bond lengths, and 1% high and 13% for 53 coordination numbers. No formation energy or thermal conductivity was compared. Those cases had ε∞ from VASP's finite field at one k-point, so the index and κ with our DFT code's ε∞ haven't been compared with measurements.", "properties": {"density": {"bar": "met", "least_change_taken_as_resolved": "12%"}, "Young's modulus": {"bar": "missed, with an error in a change of 21% (23% among films), against a bar of 11% and 64% for predicting no change", "least_change_taken_as_resolved": "26%"}, "refractive index": {"bar": "missed, with an error in a change of 4.1% among films, against a bar of 3.5% and 19% for predicting no change", "least_change_taken_as_resolved": "7%"}, "dielectric constant κ": {"bar": "missed, with an error in a change of 37% (45% among films), against a bar of 15% and 90% for predicting no change", "least_change_taken_as_resolved": "57%"}, "mean bond length": {"bar": "missed, with an error in a change of 2.7% among films, against a bar of 2% and 22% for predicting no change", "least_change_taken_as_resolved": "4%"}, "mean coordination number": {"bar": "missed, with an error in a change of 13% (15% among films), against a bar of 10% and 69% for predicting no change", "least_change_taken_as_resolved": "17%"}}}, "atoms_in_the_cell": {"In": 36, "O": 63, "W": 3}, "density_g_per_cm3": 7.021, "youngs_modulus_gpa": 105.203, "mean_coordination": 5.744, "mean_bond_length_angstrom": 2.143, "formation_energy_ev_per_atom": -1.851, "static_dielectric_constant": 19.531, "refractive_index": 2.198, "tauc_gap_ev": 2.697, "bulk_modulus_gpa": 114.11, "shear_modulus_gpa": 39.07, "electronic_dielectric_constant": 4.547, "hse06_gap_between_levels_at_gamma_ev": 2.307, "failures": [], "structure_from_the_learned_potential": {"cubic_cell_side_angstrom": 11.05, "positions_angstrom": {"In": [[0.957, 0.215, 0.807], [5.022, 6.123, 4.278], [3.614, 5.517, 9.955], [7.706, 6.771, 6.933], [9.119, 9.268, 0.586], [9.213, 6.339, 9.886], [8.923, 3.667, 7.974], [2.167, 8.292, 4.047], [10.342, 3.125, 2.617], [5.487, 0.498, 5.514], [10.813, 10.478, 3.865], [7.54, 0.929, 2.55], [8.888, 0.874, 6.04], [4.509, 10.6, 2.204], [5.381, 4.152, 6.693], [8.933, 1.751, 10.439], [2.354, 1.433, 3.422], [5.175, 2.928, 3.394], [10.459, 6.303, 4.144], [7.65, 6.007, 2.141], [0.438, 3.679, 10.429], [2.072, 4.838, 2.709], [2.234, 8.474, 9.269], [3.075, 2.563, 8.147], [2.132, 11.004, 6.277], [8.087, 4.062, 4.678], [10.971, 0.192, 8.647], [0.454, 2.771, 5.667], [4.329, 7.45, 1.383], [6.478, 4.485, 10.09], [10.707, 8.405, 6.781], [4.679, 8.25, 6.821], [4.094, 2.337, 0.512], [8.071, 9.711, 8.349], [0.947, 7.989, 1.049], [5.905, 1.225, 8.605]], "O": [[4.752, 4.31, 0.275], [0.192, 5.764, 9.181], [4.229, 8.817, 8.895], [11.0, 8.423, 4.723], [4.429, 4.174, 4.892], [9.24, 7.732, 8.112], [0.674, 6.494, 6.382], [6.177, 7.479, 2.844], [9.535, 2.562, 4.705], [1.605, 1.136, 7.935], [5.913, 9.921, 3.749], [2.905, 0.674, 1.331], [10.129, 7.497, 0.274], [7.142, 2.515, 9.647], [9.261, 4.929, 2.972], [7.385, 3.51, 6.555], [9.519, 3.803, 10.029], [6.537, 4.67, 3.357], [4.122, 10.233, 6.402], [2.307, 1.947, 5.422], [2.612, 6.598, 8.297], [10.986, 0.622, 5.613], [5.68, 1.439, 1.629], [1.102, 9.599, 10.545], [4.827, 2.04, 6.985], [6.385, 10.469, 9.537], [1.272, 9.421, 7.636], [10.882, 9.741, 1.847], [0.401, 1.267, 2.676], [2.432, 4.262, 6.928], [3.27, 3.113, 2.414], [1.888, 10.355, 4.252], [4.9, 4.462, 8.641], [9.421, 1.644, 8.043], [6.849, 1.845, 4.3], [0.127, 1.513, 10.461], [1.059, 6.837, 2.849], [7.763, 5.577, 0.21], [7.833, 5.396, 8.562], [9.236, 10.658, 10.02], [6.474, 8.283, 8.012], [5.147, 9.351, 0.523], [7.571, 8.285, 10.36], [10.931, 3.998, 7.273], [7.062, 0.218, 6.942], [3.615, 7.484, 5.216], [7.537, 8.394, 5.345], [8.716, 7.767, 2.91], [5.256, 6.939, 10.508], [7.677, 10.001, 1.851], [4.125, 1.572, 9.667], [0.677, 4.086, 1.339], [3.76, 5.977, 2.641], [2.579, 7.11, 11.042], [8.64, 10.523, 4.158], [3.108, 8.915, 2.243], [2.177, 4.013, 9.462], [8.97, 5.827, 5.553], [0.625, 4.292, 4.134], [4.312, 0.927, 3.853], [9.681, 10.195, 7.209], [8.907, 2.004, 1.484], [5.781, 6.301, 6.258]], "W": [[1.228, 5.389, 7.672], [7.511, 8.971, 3.67], [5.809, 8.713, 9.99]]}}, "structure_relaxed_by_dft": {"cubic_cell_side_angstrom": 11.043, "positions_angstrom": {"In": [[0.968, 0.228, 0.789], [5.026, 6.128, 4.251], [3.598, 5.53, 9.92], [7.672, 6.775, 6.924], [9.113, 9.259, 0.583], [9.221, 6.329, 9.863], [8.907, 3.692, 7.947], [2.134, 8.278, 4.073], [10.362, 3.122, 2.644], [5.492, 0.475, 5.52], [10.801, 10.456, 3.836], [7.544, 0.933, 2.575], [8.921, 0.829, 6.087], [4.495, 10.568, 2.204], [5.317, 4.158, 6.671], [8.921, 1.829, 10.469], [2.352, 1.411, 3.434], [5.171, 2.914, 3.382], [10.489, 6.213, 4.248], [7.677, 5.988, 2.162], [0.448, 3.747, 10.429], [2.107, 4.803, 2.752], [2.163, 8.486, 9.241], [3.052, 2.521, 8.119], [2.128, 10.947, 6.272], [8.049, 3.994, 4.694], [10.974, 0.206, 8.778], [0.455, 2.706, 5.715], [4.323, 7.448, 1.356], [6.459, 4.546, 10.082], [10.697, 8.403, 6.76], [4.574, 8.197, 6.855], [4.101, 2.328, 0.503], [8.076, 9.7, 8.392], [0.947, 7.917, 1.14], [5.935, 1.268, 8.594]], "O": [[4.715, 4.316, 0.26], [0.226, 5.824, 9.133], [4.18, 8.84, 8.919], [10.954, 8.406, 4.695], [4.393, 4.182, 4.848], [9.221, 7.725, 8.084], [0.664, 6.451, 6.313], [6.184, 7.477, 2.853], [9.529, 2.529, 4.75], [1.571, 1.11, 7.92], [5.907, 9.899, 3.75], [2.916, 0.651, 1.309], [10.177, 7.519, 0.217], [7.138, 2.57, 9.652], [9.27, 4.913, 3.018], [7.328, 3.501, 6.577], [9.52, 3.885, 10.009], [6.537, 4.655, 3.351], [4.135, 10.197, 6.391], [2.321, 1.911, 5.442], [2.655, 6.603, 8.236], [10.992, 0.561, 5.6], [5.688, 1.441, 1.633], [0.975, 9.84, 10.25], [4.823, 2.025, 6.971], [6.33, 10.494, 9.562], [1.435, 9.232, 7.424], [10.934, 9.697, 1.801], [0.395, 1.248, 2.664], [2.476, 4.246, 6.898], [3.264, 3.079, 2.401], [1.892, 10.342, 4.218], [4.902, 4.484, 8.626], [9.429, 1.675, 8.051], [6.838, 1.854, 4.318], [0.108, 1.606, 10.518], [1.058, 6.763, 2.914], [7.763, 5.616, 0.217], [7.809, 5.417, 8.554], [9.156, 10.726, 10.083], [6.424, 8.289, 8.018], [5.145, 9.327, 0.55], [7.579, 8.313, 10.321], [10.959, 3.985, 7.297], [7.08, 0.186, 6.968], [3.604, 7.458, 5.183], [7.605, 8.382, 5.338], [8.716, 7.777, 2.851], [5.239, 6.938, 10.485], [7.698, 10.004, 1.872], [4.127, 1.578, 9.647], [0.694, 4.114, 1.356], [3.777, 5.96, 2.599], [2.51, 7.163, 10.987], [8.635, 10.535, 4.164], [3.019, 8.871, 2.204], [2.161, 4.035, 9.398], [8.945, 5.753, 5.601], [0.648, 4.217, 4.159], [4.316, 0.905, 3.851], [9.749, 10.196, 7.325], [8.883, 2.062, 1.521], [5.751, 6.309, 6.246]], "W": [[1.264, 5.381, 7.636], [7.512, 8.953, 3.653], [5.791, 8.734, 9.953]]}}, "run_times": ["melt and quench on the learned potential PET-MAD-S 1.6, 4 runs (97 to 102 atoms): 2,312 to 2,880 s each on 16 vCPUs (AMD EPYC, Intel Xeon).", "melt and quench on the learned potential PET-MAD-S 1.6, 2 runs (97 atoms): 5,518 to 7,030 s each on 4 vCPUs (AMD EPYC, Intel Xeon).", "r²SCAN response to a field in our DFT code, 4 runs (97 to 102 atoms): 29 to 45 s each on one H100."]}